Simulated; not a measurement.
{"formula": "CuPdF5", "space_group": "Immm", "property": "infrared spectrum", "method": {"name": "PBEsol+U (U = 7 eV on Cu and 3.5 eV on Pd), from the harmonic vibrations at Γ and the Born charges", "program": "our DFT code", "known_error": "In our tests of r²SCAN on 200 measured infrared and Raman lines of 41 crystals, half of the frequencies were within 1.6% and nine in ten within 7%, soft ones worst, but no intensity was compared with a measurement; none of those tests was on a magnet or was in PBEsol+U."}, "notes": ["By symmetry, the optical modes are 2Ag + B1g + B2g + 2B3g, seen in Raman spectra alone; and 4B1u + 4B2u + 4B3u, seen in infrared spectra alone.", "Only a few kinds of bond are examined in naming a mode's motion, so it may also stretch others.", "The lines are at their harmonic, transverse frequencies, and a negative one is imaginary. Stability away from Γ wasn't calculated. Intensities are areas, averaged over directions and for a mole of the formula as it's written. A relative one has the largest as 100, and is null where symmetry forbids the line. Brackets give the direction of the field that is absorbed. Only the main shares of the kinetic energy are given.", "The remaining notes are on the crystal's structure and ground state.", "r²SCAN can choose the wrong magnetic order, or give one to a crystal that really has none."], "caution": "Some of these results are doubtful; see the notes after them.", "values": {"infrared_active_lines": 12, "strongest_line_cm-1": null, "as_calculated_for_the_unstable_structure": {"strongest_line_cm-1": 590, "its_intensity_km_per_mol": 576, "total_intensity_km_per_mol": 1911, "highest_polar_longitudinal_frequency_cm-1": 784, "lines": [{"frequency_cm-1": -49, "symmetry": "B3g", "relative_intensity": null, "raman_active": true, "kinetic_energy": "F 100%"}, {"frequency_cm-1": 78, "symmetry": "B1g", "relative_intensity": null, "raman_active": true, "kinetic_energy": "F 100%", "motion": "stretches Pd–F"}, {"frequency_cm-1": 103, "symmetry": "B2u (∥ b)", "relative_intensity": 6, "raman_active": false, "kinetic_energy": "F 93%"}, {"frequency_cm-1": 105, "symmetry": "B2g", "relative_intensity": null, "raman_active": true, "kinetic_energy": "F 100%"}, {"frequency_cm-1": 117, "symmetry": "B1u (∥ c)", "relative_intensity": 19, "raman_active": false, "kinetic_energy": "F 74%, Cu 26%"}, {"frequency_cm-1": 119, "symmetry": "B3u (∥ a)", "relative_intensity": 0, "raman_active": false, "kinetic_energy": "Cu 53%, F 28%, Pd 20%"}, {"frequency_cm-1": 153, "symmetry": "B1u (∥ c)", "relative_intensity": 9, "raman_active": false, "kinetic_energy": "Cu 48%, F 41%"}, {"frequency_cm-1": 155, "symmetry": "B2u (∥ b)", "relative_intensity": 15, "raman_active": false, "kinetic_energy": "F 61%, Cu 39%"}, {"frequency_cm-1": 175, "symmetry": "B3g", "relative_intensity": null, "raman_active": true, "kinetic_energy": "F 100%"}, {"frequency_cm-1": 201, "symmetry": "B3u (∥ a)", "relative_intensity": 4, "raman_active": false, "kinetic_energy": "F 78%, Pd 21%"}, {"frequency_cm-1": 224, "symmetry": "B2u (∥ b)", "relative_intensity": 2, "raman_active": false, "kinetic_energy": "Pd 41%, Cu 34%, F 25%"}, {"frequency_cm-1": 246, "symmetry": "B1u (∥ c)", "relative_intensity": 0, "raman_active": false, "kinetic_energy": "F 75%, Pd 23%"}, {"frequency_cm-1": 324, "symmetry": "B3u (∥ a)", "relative_intensity": 83, "raman_active": false, "kinetic_energy": "F 79%, Pd 19%", "motion": "stretches Pd–F"}, {"frequency_cm-1": 369, "symmetry": "B2u (∥ b)", "relative_intensity": 41, "raman_active": false, "kinetic_energy": "F 85%", "motion": "stretches Cu–F and Pd–F"}, {"frequency_cm-1": 411, "symmetry": "Ag", "relative_intensity": null, "raman_active": true, "kinetic_energy": "F 100%", "motion": "stretches Cu–F and Pd–F"}, {"frequency_cm-1": 566, "symmetry": "Ag", "relative_intensity": null, "raman_active": true, "kinetic_energy": "F 100%", "motion": "stretches Pd–F and Cu–F"}, {"frequency_cm-1": 590, "symmetry": "B1u (∥ c)", "relative_intensity": 100, "raman_active": false, "kinetic_energy": "F 74%, Pd 26%", "motion": "stretches Pd–F"}, {"frequency_cm-1": 761, "symmetry": "B3u (∥ a)", "relative_intensity": 53, "raman_active": false, "kinetic_energy": "F 79%, Cu 21%", "motion": "stretches Cu–F"}]}}, "structure": {"cell": {"a": 3.61, "b": 6.396, "c": 7.91}, "sites": [["Cu", "2a", 0, 0, 0], ["Pd", "2c", 0.5, 0.5, 0], ["F", "2b", 0, 0.5, 0.5], ["F", "4g", 0, 0.3105, 0], ["F", "4i", 0, 0, 0.2537]], "relaxed_in": "r²SCAN", "starting_structure": "a calculated one from the Alexandria database"}, "ground_state": {"method": "r²SCAN", "program": "our DFT code", "energy_above_hull_meV_per_atom": 63, "magnetic_order": "antiferromagnetic"}, "repeats": [{"of": "the infrared spectrum", "report": ["Where the record gives no value, any figure that this repeat has for it isn't a value either.", "The force constants were calculated again, by displacements in VASP with PBEsol+U, on the first calculation's structure, with no atom relaxed again. The highest mode lies at 760 cm⁻¹. The lowest lies at 23i, which is within the noise that a first run is allowed too."]}], "notes_on_the_results": {"notes": ["In r²SCAN the gap is under 0.3 eV, so the crystal was relaxed again in PBEsol+U, with a U of 7 eV on Cu and 3.5 eV on Pd. These results are for that crystal, and the structure that is given is the one from which it began. The new cell is 2.9% larger, and its gap on the k-mesh is 1.28 eV.", "The second strongest line, at 324 cm⁻¹, is 83% as strong as the strongest, so a small error could make them change places. No line or strength counts as a value, since the structure is unstable.", "The Born charges, as means over directions and each element's atoms, are 2.54 for Cu, 2.93 for Pd and −1.09 for F. A line's dipole needn't follow from the mean Born charges, since their principal values run from 1.71 to 3.94 for Pd and from −2.25 to −0.29 for F.", "An imaginary frequency means that in PBEsol+U the crystal would distort along that vibration. Moving the atoms along the vibration at 49i cm⁻¹ would lower the space group to C2/m.", "The remaining notes are on the crystal's structure and ground state.", "In its magnetic order, a distortion shifts atoms by up to 0.01 Å, which is averaged out in the structure that is given.", "Without a U, the gap in r²SCAN of a compound with moments on an open d shell can be several times too narrow."]}, "run_times": {"this_property": ["Our DFT code, PBEsol+U single point, 2 runs (28 atoms, 36 k-points, spin-polarised): 31 to 32 s each on 4 vCPUs (Intel Xeon).", "Our DFT code, PBEsol+U single point (28 atoms, 120 k-points, spin-polarised): 21 s on 16 vCPUs (Intel Xeon).", "Our DFT code, PBEsol+U search for the lowest filling of the orbitals (28 atoms, 8 k-points, spin-polarised, light settings): 97 s on 4 vCPUs (Intel Xeon).", "Our DFT code, PBEsol+U relaxation (28 atoms, 36 k-points, spin-polarised, 8 steps): 19 s on 16 vCPUs (Intel Xeon).", "Our DFT code, PBEsol+U single point with band energies, 2 runs (28 atoms, 120 k-points, spin-polarised): 60 s (bands at 66 k-points) and 66 s (bands at 4 k-points) on 16 vCPUs (Intel Xeon).", "Our DFT code, PBEsol+U DFPT Γ-point phonons, permittivity and Born charges with their ground state (28 atoms, 72 k-points, further k-points of its own for the field's response, spin-polarised): 15 min on 16 vCPUs (Intel Xeon).", "Together these used 5.0 vCPU-hours."]}}